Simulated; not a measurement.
{"formula": "CoAl6Ge2", "space_group": "P-62m", "property": "electric field gradients and quadrupole couplings", "method": {"name": "r²SCAN", "program": "dft", "known_error": "In our tests on 74 crystals, 83 quadrupole couplings of various elements lay typically 10% from the measured ones, and within 25% four times in five, though small ones can be far off."}, "notes": ["The gradients are for atoms at rest. Vzz is the tensor's principal value of largest size. A coupling is the size of eQVzz/h, for the isotope's tabulated quadrupole moment Q (Stone, IAEA, INDC(NDS)-0833, 2021). A site's number counts its element's sites in the structure's order.", "The remaining notes are on the crystal's structure and ground state.", "r²SCAN puts the magnetic metals Cr, Fe and Co too low in energy beside many of their compounds, so one that has been made can seem unstable, most of all where that element is among its competing phases."], "caution": "Some of these results are doubtful; see the notes after them.", "structure": {"cell": {"a": 6.615, "c": 3.74}, "sites": [["Co", "1a", 0, 0, 0], ["Al", "3f", 0.3665, 0, 0], ["Al", "3g", 0.7607, 0, 0.5], ["Ge", "2d", "1/3", "2/3", 0.5]], "relaxed_in": "r²SCAN", "starting_structure": "a calculated one from the Alexandria database"}, "values": {"sites": {"Co": {"Vzz_1e21_V_per_m2": 1.23, "asymmetry": 0.0, "isotope": "59Co", "quadrupole_coupling_size_MHz": 12.5, "highest_NQR_line_MHz": 2.68}, "Al1": {"Vzz_1e21_V_per_m2": -3.09, "asymmetry": 0.43, "Vzz_axis": "at right angles to c (towards a neighbouring Co)", "isotope": "27Al", "quadrupole_coupling_size_MHz": 11.0, "highest_NQR_line_MHz": 3.18}, "Al2": {"Vzz_1e21_V_per_m2": -1.69, "asymmetry": 0.66, "Vzz_axis": "along c", "isotope": "27Al", "quadrupole_coupling_size_MHz": 5.99, "highest_NQR_line_MHz": 1.68}, "Ge": {"Vzz_1e21_V_per_m2": 3.38, "asymmetry": 0.0, "isotope": "73Ge", "quadrupole_coupling_size_MHz": 16.0, "highest_NQR_line_MHz": 2.67}}}, "ground_state": {"method": "r²SCAN", "program": "dft", "energy_above_hull_meV_per_atom": 65, "magnetic_order": "none"}, "notes_on_the_results": {"notes": ["By Löwdin's projections, Al1's p orbital along the axis of Vzz holds 0.73 electrons, and the two across it 0.56 each on average; Al2's p orbital along the axis of Vzz holds 0.78 electrons, and the two across it 0.65 each on average. These counts move charge from anions to cations, so they compare only between sites with like neighbours, and to about 0.03 electron. In our tests an imbalance of under 0.2 electron followed the gradient poorly.", "At Co and Ge, a coarser mesh of k-points may change the gradient by up to a quarter, or by 0.04 × 10²¹ V/m² where it is small."]}, "run_times": {"this_property": ["r²SCAN single point with electric field gradients (9 atoms, 3,234 k-points): 13 s on 16 vCPUs (AMD EPYC).", "r²SCAN single point with electric field gradients (9 atoms, 1,700 k-points): 25 s on 4 vCPUs (AMD EPYC).", "r²SCAN single point (9 atoms, 832 k-points): 20 s on 4 vCPUs (AMD EPYC).", "Together these used 6.5 vCPU-minutes."]}}